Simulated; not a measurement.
{"formula": "C5H8BF3N2", "space_group": "P2_1/m", "property": "effective masses", "method": {"name": "r²SCAN+rVV10 without spin–orbit coupling or phonons, as the bare bands' conductivity masses, averaged over each edge's carriers at 300 K", "program": "The DFT code and BoltzTraP2 26.3.1"}, "notes": ["A carrier's mass is the harmonic mean over directions.", "The distance to the next band is the least at one k-point, among the states within 0.1 eV of the edge.", "Values are capped at 50 mₑ. A heavier mass is only rough, and the interpolation's noise can make it far too light.", "Coordinates of k are in the reciprocal axes of the conventional cell.", "The remaining notes are on the crystal's structure and ground state.", "In a crystal of molecules, the gap in r²SCAN+rVV10 was typically 35 to 45% narrower than by G₀W₀ in our tests."], "structure": {"cell": {"a": 7.045, "b": 6.638, "c": 7.396, "beta": 104.91}, "sites": [["C", "2e", 0.0621, 0.25, 0.4021], ["C", "2e", 0.2166, 0.25, 0.5558], ["C", "2e", 0.261, 0.25, 0.9023], ["C", "2e", 0.6954, 0.25, 0.3457], ["C", "2e", 0.9424, 0.25, 0.6542], ["H", "2e", 0.0558, 0.25, 0.2553], ["H", "2e", 0.3725, 0.25, 0.5707], ["H", "2e", 0.4137, 0.25, 0.8965], ["H", "2e", 0.7047, 0.25, 0.2012], ["H", "4f", 0.2311, 0.1161, 0.9753], ["H", "4f", 0.3825, 0.6163, 0.6276], ["B", "2e", 0.7829, 0.25, 0.7791], ["N", "2e", 0.14, 0.25, 0.7093], ["N", "2e", 0.8952, 0.25, 0.4657], ["F", "2e", 0.8776, 0.25, 0.9705], ["F", "4f", 0.3375, 0.5781, 0.2638]], "relaxed_in": "r²SCAN+rVV10", "starting_structure": "a measured one from the Crystallography Open Database"}, "values": {"electron_mass_mₑ": 3.0, "electron_masses_by_direction_mₑ": {"along b": 2.1, "at 3° from a": 2.6, "at 3° from the normal to the ab plane": 7.4}, "electron_density_of_states_mass_mₑ": 3.0, "effective_density_of_conduction_states_at_300_K_per_cm3": 1.3e+20, "conduction_bottom_at": "Γ", "distance_to_the_next_conduction_band_eV": 0.53, "hole_mass_mₑ": 3.1, "hole_masses_by_direction_mₑ": {"along b": 1.1, "at 2° from a": 34, "at 2° from the normal to the ab plane": "over 50"}, "hole_density_of_states_mass_mₑ": 7.4, "effective_density_of_valence_states_at_300_K_per_cm3": 5.1e+20, "valence_top_at": "zone-boundary point k = (0, 0, 0.5)", "distance_to_the_next_valence_band_eV": 0.77}, "ground_state": {"method": "r²SCAN+rVV10", "program": "dft", "energy_above_hull_meV_per_atom": 183, "magnetic_order": "none"}, "notes_on_the_results": {"notes": ["The valence band comes within 0.02 eV of its top at Γ too.", "Holes, whose edge lies at the zone-boundary point k = (0, 0, 0.5): 1.07 mₑ along b, 34.4 at 2° from a and 840 at 2° from the normal to the ab plane, with a harmonic mean of 3.12. Their band comes within 0.02 eV of that edge at Γ, where the gap counts as direct. Their density-of-states mass, with all bands and valleys, is 7.42 mₑ. At the edge's own wavevector, the next band lies 0.91 eV lower. Among the states within 0.1 eV of the edge, that vertical distance falls to about 0.77 eV.", "The remaining notes are on the crystal's structure and ground state.", "Its volume ends 6% smaller than in the measured structure from which it began. The calculation leaves out thermal and zero-point expansion."], "on_the_method": {"known_error": "We have no test on crystals of molecules or on bands as narrow as its electrons' and holes', whose masses depend strongly on the functional, and whose real carriers often hop as small polarons."}}, "run_times": {"this_property": ["r²SCAN+rVV10 single point with band energies, 5 runs (38 atoms, 30 k-points): from 7 s (bands at 54 k-points) to 22 s (bands at 320 k-points) on 16 vCPUs (AMD EPYC), summing to 70 s.", "BoltzTraP2, band interpolation and Boltzmann transport (38 atoms, 3 bands, 555 irreducible k-points): 4 s on 4 vCPUs (AMD EPYC).", "Together these used 19 vCPU-minutes."]}}